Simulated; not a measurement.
{"formula": "KPb2TiBr8", "space_group": "P-1", "property": "relaxed structure and formation energy", "method": {"name": "r²SCAN+U+rVV10 (U = 1.4 eV on Ti)", "program": "dft", "known_error": "On oxides and halides with a U in our tests, it missed measured formation enthalpies by 0.03 eV per atom and volumes by 2% on average. Its competing phases and elements may have used any of our builds. Put on one zero, their energies agreed within 0.13 meV per atom in nine of ten, but about one magnetic run in fifty ended in another state."}, "notes": ["A learned potential took the relaxation's first steps, and DFT finished it. No distortion of lower symmetry was looked for, except any that an order of spins or orbitals brings, so the crystal may be unstable against one.", "The values with spin–orbit coupling rest on a further run, with no atom moved and the spins started along c. All the others leave it out. In our tests on four compounds of Pb, formation energies lay 0.12 eV per atom below measured enthalpies on average without the coupling, and 0.03 below with it.", "The hull is built from a list of measured and predicted phases of these elements, in the same method. Most of those were relaxed by a learned potential and then loosely by DFT, which in a few left the potential's cell as it was.", "The energies of the metals with a U, and of O₂, F₂ and Cl₂, each have a shift that is fitted to measured formation enthalpies.", "A label such as Br1 counts that element's sites, in the structure's order.", "The formation energy is relative to bcc K, fcc Pb, Ti's fitted energy and solid Br₂.", "Our list of phases has no other structure of this formula, so none was compared.", "In our tests on five chlorides and bromides, the gap in r²SCAN with a U was up to 1.5 eV too narrow.", "r²SCAN+U+rVV10 can choose the wrong magnetic order, or give one to a crystal that really has none.", "A U can give moments to a compound with one d electron that really has none, as it does the metal SrVO₃, and VO₂, whose ions really pair.", "With a U, an order of the d orbitals can distort a crystal far more than it really does."], "caution": "Some of these results are doubtful; see the notes after them.", "values": {"formation_energy_eV_per_atom": -1.302, "energy_above_hull_meV_per_atom": 48, "band_gap_eV": 1.73, "gap_is_direct": true, "least_direct_gap_eV": 1.73, "density_g_per_cm3": 5.06, "volume_Å3_per_atom": 31.17, "magnetic_order": "ferromagnetic", "kind_of_order_is_decided_in_this_method": false, "net_moment_μB_per_formula_unit": 1.0, "formation_energy_with_spin_orbit_eV_per_atom": -1.255, "band_gap_with_spin_orbit_eV": 1.66, "dimensions_of_bonding": 3, "is_polar": false, "nearest_neighbours_Å": {"Ti–Br": 2.57, "Pb–Br": 2.84, "K–Br": 3.27}, "neighbours": {"K": "8 Br at 3.27 to 3.88 Å [2 more Br at 4.22 Å]", "Pb": "6 Br at 2.84 to 3.37 Å [1 more Br at 3.57 Å]", "Ti": "6 Br (2 at 2.57, 2 at 2.61 and 2 at 2.63 Å) [TiBr₆ octahedron, angles 86 to 94°]", "Br1": "1 Ti at 2.61 Å, 2 Pb at 3.15 and 3.37 Å and 1 K at 3.88 Å", "Br2": "1 Ti at 2.57 Å, 1 K at 3.27 Å and 1 Pb at 3.37 Å", "Br3": "2 Pb at 2.84 and 2.97 Å (103° apart) and 1 K at 3.50 Å", "Br4": "1 Ti at 2.63 Å, 1 Pb at 2.95 Å (Ti–Br–Pb 89°) and 1 K at 3.31 Å"}, "shortest_distances_of_other_pairs_Å": {"Pb–Ti": 3.91}, "lowest_mixture_of_other_formulas": [{"formula": "KPb2Br5", "space_group": "P2_1/c", "share_of_atoms": 0.667, "formation_energy_eV_per_atom": -1.308, "structure_is_from": "the Materials Project"}, {"formula": "TiBr3", "space_group": "P-1", "share_of_atoms": 0.333, "formation_energy_eV_per_atom": -1.432, "structure_is_from": "the Materials Project"}], "energy_above_that_mixture_meV_per_atom": 48}, "structure": {"cell": {"a": 6.497, "b": 7.137, "c": 8.523, "alpha": 89.35, "beta": 72.16, "gamma": 83.93}, "sites": [["K", "1a", 0, 0, 0], ["Pb", "2i", 0.3707, 0.5519, 0.2784], ["Ti", "1b", 0, 0, 0.5], ["Br", "2i", 0.1275, 0.2965, 0.6043], ["Br", "2i", 0.2316, 0.7891, 0.6417], ["Br", "2i", 0.2467, 0.4098, 0.0141], ["Br", "2i", 0.3318, 0.9616, 0.2284]], "relaxed_in": "r²SCAN+U+rVV10 (U = 1.4 eV on Ti)", "before_relaxation": {"source": "a calculated one from the Alexandria database", "space_group": "P2/m", "cell": {"a": 6.691, "b": 9.038, "c": 7.067, "beta": 91.42}, "sites": [["K", "1a", 0, 0, 0], ["Pb", "2l", 0.5, 0.2579, 0.5], ["Ti", "1b", 0, 0.5, 0], ["Br", "2m", 0.2673, 0, 0.6316], ["Br", "2n", 0.2165, 0.5, 0.6936], ["Br", "4o", 0.2307, 0.2955, 0.1442]]}}, "notes_on_the_results": {"notes": ["The lowest orders that were compared lie within 1 meV per magnetic atom of each other, so in this method the crystal would order only below about 10 K, if at all, unless other pairs of spins couple more strongly.", "The crystal's relaxation moved far from the starting structure.", "The crystal's relaxation began in space group P2/m with 12 atoms in the primitive cell, and didn't keep that symmetry.", "Through its 6 Br, Pb shares a face with 1 Ti, edges with 2 Pb, and a corner with 1 Ti. Through its 6 Br, Ti shares faces with 2 Pb, and corners with 2 Pb. That count leaves out K.", "The magnetic order is undecided, since the lowest states are too close to rank with confidence.", "The gap depends on the order: in r²SCAN+U+rVV10 and on the same k-points, another state, with opposed spins and no net moment, has a gap that is 0.10 eV wider.", "Occupations of the d shells' natural orbitals, out of 1 for each spin, with U = 1.4 eV on Ti: Ti, majority 0.99, 0.31, 0.24, 0.11, 0.10 and minority 0.25, 0.22, 0.09 × 2, 0.06.", "The electrons with a U may settle in several states, and this is the lowest that a search found in this cell. The orbitals with a U have less symmetry than the starting structure, and the atoms were free to follow.", "The band gap is direct, at the zone-boundary point k = (0.5, 0.5, 0.5). Both edges of the gap belong to the majority spin. Here k is in the reciprocal axes of the conventional cell."]}, "run_times": {"relaxation_and_ground_state": ["The learned potential PET-MAD, first guess at the structure, which DFT may not use (12 atoms): 12 s on 4 vCPUs (AMD EPYC).", "r²SCAN+U+rVV10 single point, 7 runs (12 atoms): from 11 s (18 k-points, light settings) to 39 s (24 k-points, spin-polarised) on 4 vCPUs (Intel Xeon), summing to 2.7 min.", "r²SCAN+U+rVV10 single point, 23 runs (spin-polarised): from 7 s (12 atoms, 24 k-points) to 2.0 min (24 atoms, 60 k-points) on 16 vCPUs, summing to 8.5 min.", "r²SCAN+U+rVV10 search for the lowest filling of the orbitals, 3 runs (12 atoms, 8 k-points, spin-polarised, light settings): 82 s to 5.7 min each on 4 vCPUs (Intel Xeon), summing to 12 min.", "r²SCAN+U+rVV10 relaxation, 3 runs (12 atoms, 24 k-points, spin-polarised): from 9 s (2 steps) to 63 s (25 steps) on 16 vCPUs (AMD EPYC), summing to 87 s.", "r²SCAN+U+rVV10 single point with band energies, 4 runs (12 atoms, spin-polarised): from 11 s (120 k-points, bands at 15 k-points) to 41 s (120 k-points, bands at 104 k-points) on 16 vCPUs, summing to 1.7 min.", "r²SCAN+U+rVV10+SOC single point with band energies (12 atoms, 18 k-points, bands at 17 k-points): 27 s on 16 vCPUs (Intel Xeon).", "Together these used 4.2 vCPU-hours."]}}